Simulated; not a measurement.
{"material": "amorphous Si₀.₆Ba₀.₄O₁.₆ on Si₃Ge", "family": "amorphous insulators on silicon, germanium and other cubic channels", "design": {"channel": "Si3Ge", "host": "Si", "guest": "Ba", "share": 0.4, "nitrogen": 0}, "what": "one periodic stack of amorphous Si₀.₆Ba₀.₄O₁.₆ and Si₃Ge(001), with two interfaces", "formula": "Ba18Ge24O88Si91", "method": "A stack is periodic, with two abrupt interfaces on Si₃Ge(001), and has no native oxide, interlayer, hydrogen or fixed charge. The insulator has just enough extra anions to take the electrons of the faces' cut bonds. The channel is an unstrained, ordered cell of eight atoms, and not a random alloy. The insulator was melted and quenched between the faces by the learned potential PET-MAD, with every mass set to 25 u, under restraints that keep the channel whole, its back bonds free of anions, the anions apart and the film unpolarised. Then r²SCAN relaxed it for up to about eight steps at one k-point, with the channel's inner planes held, and lined up the two sides by the potentials at their atoms. The insulator's edges are medians over 6 cells of the glass alone, which PET-MAD quenched and r²SCAN relaxed. They are from PBE0 with 1/ε∞ of exact exchange, in one snapshot of PET-MAD's zero-point and 300 K vibrations. The channel's edges are HSE06's at r²SCAN's lattice, with the valence edge raised as spin–orbit coupling raises r²SCAN's. The code is our DFT code, but for the channel's lattice and spin–orbit shift and the glass's ε∞, which are VASP's.", "check_against_measurements": {"summary": "This method failed its check, against internal photoemission from one group on 12 channels and photoemission from seven groups on silicon. Between channels, a change in the insulator's conduction edge over the channel's valence edge was 0.68 eV off (root mean square), where 0.5 was allowed and predicting no change gives 0.70. A change of insulator was 0.69 eV off for electrons, against 0.64, and 0.87 for holes, against 0.92. Without silica, both were about twice as far off as predicting no change. Against internal photoemission, the conduction edges of insulators other than silica lay 0.5 eV too low on silicon, on average, and 0.5 eV too high on germanium. Barriers for holes were 0.7 eV too high on average, and Al₂O₃'s and HfO₂'s on silicon 0.9 to 2.3 eV too high. Nine of the alloy channels weren't compared, SiGe among them. The channel's gap, which the barrier for electrons subtracts, is unchecked, as are the density, the permittivity and the bonds.", "properties": {}}, "caveats": ["The potential feels no long-range field, and it sets where the ions near the interface end up, and so the interface's dipole. Melting eight pairs again in r²SCAN moved their mean barriers by up to 0.7 eV, and the standard errors leave that out.", "A stack has a gap if r²SCAN gives it over 0.3 eV at its one k-point. The others are averaged in, and the mean is unsound if they are the majority.", "By our own rule, a cell is partly crystallised if its cations' strongest Bragg peak is over half a perfect crystal's. Glassy ones have 0.15 to 0.4 of it, and some lie between.", "The hybrid's gaps of these glasses can miss those of real films by about 2 eV either way. Silica's is 9.9 eV against a measured 8.9 (Afanas'ev and Stesmans, 2000)."], "against_photoemission": "This very pair wasn't compared. In the check's Si₀.₆Hf₀.₄O₂ on Si, the insulator's conduction edge over the channel's valence edge is 0.28 eV above one group's measured value, and the barrier for holes is 1.22 eV above one group's measured value. In the check's SiO₂ on Si, the insulator's conduction edge over the channel's valence edge is 0.11 eV below the median of 3 series of measurements (whose values span 0.2 eV), and the barrier for holes is 1.13 eV above the median of 5 series of measurements (whose values span 0.5 eV). This design may miss by another amount.", "this_stack": {"electron_barrier_ev": 2.553, "hole_barrier_ev": 3.836, "r2scan_gap_at_one_k_point_ev": 0.948}, "mean_of_all_stacks": {"electron_barrier_ev": 2.31, "hole_barrier_ev": 4.079, "percent_with_a_gap": 90.0}, "partly_crystallised": false, "strongest_bragg_peak_of_the_cations": 0.208, "mean_atom_of_the_channel_faces": {"bonds_to_insulator_anions": 2.125, "bonds_to_insulator_cations": 0.0, "bonds_along_the_face": 0.0, "share_with_under_four_bonds": 0.0}, "largest_force_left_ev_angstrom": 0.143, "quench_ps": 13.8, "structure_from_learned_potential": {"lattice_angstrom": [[10.99, 0.0, 0.0], [0.0, 10.99, 0.0], [0.0, 0.0, 33.466]], "sites_fractional": [["Si", 0.0497, 0.0549, 0.4121], ["Si", 0.249, 0.2548, 0.4007], ["Si", 0.0248, 0.5201, 0.4173], ["Si", 0.2378, 0.7268, 0.4198], ["Si", 0.513, 0.0445, 0.4112], ["Si", 0.7363, 0.2244, 0.4212], ["Si", 0.4591, 0.4439, 0.4085], ["Si", 0.7614, 0.7582, 0.4152], ["Ge", 0.1153, 0.3861, 0.3682], ["Si", 0.378, 0.1293, 0.3648], ["Ge", 0.1338, 0.8799, 0.3769], ["Si", 0.3764, 0.6219, 0.375], ["Ge", 0.6258, 0.3617, 0.3685], ["Si", 0.8835, 0.1418, 0.3728], ["Ge", 0.6206, 0.8784, 0.3755], ["Si", 0.8899, 0.6368, 0.374], ["Si", 0.9986, 0.2544, 0.3275], ["Ge", 0.2514, 0.9964, 0.3284], ["Si", 0.0074, 0.7571, 0.3306], ["Ge", 0.2532, 0.5064, 0.3286], ["Si", 0.5017, 0.2508, 0.3251], ["Ge", 0.7553, 0.0033, 0.3315], ["Si", 0.4991, 0.7494, 0.3317], ["Ge", 0.754, 0.5069, 0.3312], ["Si", 0.1236, 0.1264, 0.2874], ["Si", 0.3764, 0.3736, 0.2874], ["Si", 0.1236, 0.6264, 0.2874], ["Si", 0.3764, 0.8736, 0.2874], ["Si", 0.6236, 0.1264, 0.2874], ["Si", 0.8764, 0.3736, 0.2874], ["Si", 0.6236, 0.6264, 0.2874], ["Si", 0.8764, 0.8736, 0.2874], ["Si", 0.9986, 0.0014, 0.2472], ["Si", 0.2514, 0.2486, 0.2472], ["Si", 0.9986, 0.5014, 0.2472], ["Si", 0.2514, 0.7486, 0.2472], ["Si", 0.4986, 0.0014, 0.2472], ["Si", 0.7514, 0.2486, 0.2472], ["Si", 0.4986, 0.5014, 0.2472], ["Si", 0.7514, 0.7486, 0.2472], ["Ge", 0.1236, 0.3736, 0.2062], ["Si", 0.3764, 0.1264, 0.2062], ["Ge", 0.1236, 0.8736, 0.2062], ["Si", 0.3764, 0.6264, 0.2062], ["Ge", 0.6236, 0.3736, 0.2062], ["Si", 0.8764, 0.1264, 0.2062], ["Ge", 0.6236, 0.8736, 0.2062], ["Si", 0.8764, 0.6264, 0.2062], ["Si", 0.9986, 0.2486, 0.1642], ["Ge", 0.2514, 0.0014, 0.1642], ["Si", 0.9986, 0.7486, 0.1642], ["Ge", 0.2514, 0.5014, 0.1642], ["Si", 0.4986, 0.2486, 0.1642], ["Ge", 0.7514, 0.0014, 0.1642], ["Si", 0.4986, 0.7486, 0.1642], ["Ge", 0.7514, 0.5014, 0.1642], ["Si", 0.1236, 0.1264, 0.1232], ["Si", 0.3764, 0.3736, 0.1232], ["Si", 0.1236, 0.6264, 0.1232], ["Si", 0.3764, 0.8736, 0.1232], ["Si", 0.6236, 0.1264, 0.1232], ["Si", 0.8764, 0.3736, 0.1232], ["Si", 0.6236, 0.6264, 0.1232], ["Si", 0.8764, 0.8736, 0.1232], ["Si", 0.0051, 0.9959, 0.0828], ["Si", 0.255, 0.2496, 0.0816], ["Si", 0.9943, 0.5054, 0.0818], ["Si", 0.2515, 0.7521, 0.0803], ["Si", 0.4892, 0.0058, 0.0825], ["Si", 0.7536, 0.249, 0.0838], ["Si", 0.5024, 0.4949, 0.0829], ["Si", 0.7517, 0.751, 0.0838], ["Ge", 0.1215, 0.3726, 0.0425], ["Si", 0.3797, 0.134, 0.0365], ["Ge", 0.117, 0.8715, 0.0358], ["Si", 0.3799, 0.6155, 0.0419], ["Ge", 0.6255, 0.365, 0.0414], ["Si", 0.8773, 0.1212, 0.0453], ["Ge", 0.6117, 0.8681, 0.0463], ["Si", 0.8781, 0.6407, 0.0397], ["Si", 0.007, 0.2333, 0.005], ["Ge", 0.2245, 0.0383, 0.9914], ["Si", 0.0317, 0.6961, 0.9898], ["Ge", 0.2368, 0.5055, 0.9962], ["Si", 0.5363, 0.224, 0.9957], ["Ge", 0.7346, 0.0021, 0.0075], ["Si", 0.5166, 0.7247, 0.0036], ["Ge", 0.7247, 0.5245, 0.0018], ["O", 0.8625, 0.7576, 0.9075], ["O", 0.6365, 0.116, 0.9821], ["Ba", 0.3109, 0.7791, 0.8421], ["O", 0.2139, 0.4838, 0.9412], ["Ba", 0.6009, 0.7335, 0.5045], ["Ba", 0.4109, 0.408, 0.8979], ["O", 0.6533, 0.8737, 0.7625], ["O", 0.8013, 0.8974, 0.9727], ["O", 0.6527, 0.766, 0.6941], ["O", 0.4629, 0.2319, 0.597], ["Si", 0.4691, 0.0153, 0.5025], ["Si", 0.6239, 0.9023, 0.8104], ["O", 0.6114, 0.9884, 0.5141], ["Si", 0.9182, 0.4448, 0.9503], ["Si", 0.121, 0.4948, 0.9019], ["O", 0.6937, 0.2512, 0.7862], ["Si", 0.3645, 0.0003, 0.708], ["Si", 0.3472, 0.0427, 0.8975], ["O", 0.5213, 0.6679, 0.751], ["Ba", 0.3113, 0.3034, 0.6769], ["O", 0.7511, 0.4844, 0.8016], ["Si", 0.7237, 0.0405, 0.5429], ["Si", 0.6787, 0.492, 0.4574], ["O", 0.48, 0.9083, 0.8157], ["Si", 0.9601, 0.7278, 0.6453], ["Si", 0.7831, 0.8785, 0.9246], ["O", 0.7888, 0.7609, 0.5372], ["O", 0.8456, 0.0045, 0.517], ["O", 0.4299, 0.1396, 0.5231], ["Ba", 0.1131, 0.9543, 0.6019], ["Ba", 0.2055, 0.4738, 0.5002], ["O", 0.9883, 0.4232, 0.9081], ["O", 0.918, 0.2649, 0.6006], ["O", 0.8492, 0.6515, 0.6641], ["O", 0.5963, 0.3751, 0.8486], ["O", 0.7941, 0.1261, 0.4552], ["O", 0.2843, 0.081, 0.5829], ["Si", 0.6425, 0.3816, 0.8028], ["Ba", 0.699, 0.6069, 0.8727], ["O", 0.5008, 0.3015, 0.9577], ["O", 0.2606, 0.5491, 0.5979], ["O", 0.8228, 0.9995, 0.9027], ["Ba", 0.4649, 0.9727, 0.621], ["O", 0.6724, 0.7202, 0.6037], ["Si", 0.6309, 0.5779, 0.6101], ["O", 0.0909, 0.1636, 0.6485], ["O", 0.3525, 0.7665, 0.6125], ["O", 0.2961, 0.0527, 0.7472], ["O", 0.0809, 0.6353, 0.8909], ["O", 0.4417, 0.1512, 0.8883], ["O", 0.9861, 0.5615, 0.9691], ["O", 0.5324, 0.429, 0.7736], ["O", 0.0466, 0.7881, 0.951], ["O", 0.5994, 0.1612, 0.4217], ["O", 0.7418, 0.3596, 0.4464], ["Si", 0.286, 0.7971, 0.5141], ["Si", 0.4983, 0.8002, 0.9197], ["Ba", 0.5414, 0.3635, 0.5366], ["O", 0.0565, 0.4985, 0.5572], ["Si", 0.4398, 0.5446, 0.7612], ["O", 0.938, 0.3354, 0.675], ["Si", 0.0172, 0.3979, 0.7123], ["O", 0.1181, 0.2994, 0.7277], ["Ba", 0.4232, 0.1306, 0.8055], ["O", 0.1672, 0.6521, 0.0023], ["O", 0.7735, 0.4766, 0.9499], ["O", 0.4517, 0.1016, 0.6871], ["O", 0.7078, 0.1796, 0.5543], ["O", 0.4004, 0.8945, 0.5195], ["O", 0.3607, 0.5023, 0.7233], ["Ba", 0.9069, 0.847, 0.8032], ["O", 0.4534, 0.0053, 0.4544], ["O", 0.9004, 0.807, 0.6081], ["Si", 0.3624, 0.6494, 0.5855], ["O", 0.2883, 0.7579, 0.4656], ["O", 0.0571, 0.6321, 0.6251], ["O", 0.1651, 0.8324, 0.5345], ["O", 0.0324, 0.8199, 0.6729], ["O", 0.343, 0.3531, 0.4256], ["Ba", 0.1488, 0.4747, 0.7876], ["O", 0.4194, 0.91, 0.9004], ["Si", 0.7237, 0.6374, 0.6879], ["O", 0.6774, 0.0418, 0.8186], ["Si", 0.7883, 0.143, 0.8046], ["O", 0.6132, 0.6293, 0.9831], ["O", 0.9372, 0.6238, 0.7862], ["O", 0.1917, 0.4348, 0.8655], ["Si", 0.016, 0.2817, 0.6353], ["O", 0.1161, 0.3925, 0.6268], ["O", 0.2551, 0.0351, 0.86], ["Ba", 0.8783, 0.3752, 0.5318], ["O", 0.2694, 0.0496, 0.9396], ["O", 0.6972, 0.5104, 0.504], ["O", 0.7218, 0.9489, 0.5827], ["O", 0.6348, 0.5536, 0.6591], ["O", 0.6424, 0.8344, 0.9177], ["O", 0.158, 0.1557, 0.4248], ["Si", 0.5657, 0.7967, 0.7327], ["O", 0.0518, 0.8596, 0.8707], ["Ba", 0.6733, 0.1818, 0.8993], ["Si", 0.3541, 0.1949, 0.5653], ["O", 0.4487, 0.8739, 0.7181], ["O", 0.3527, 0.6725, 0.5358], ["O", 0.7067, 0.6294, 0.4375], ["O", 0.7943, 0.8668, 0.4501], ["Si", 0.8456, 0.5297, 0.7661], ["O", 0.5278, 0.4799, 0.4518], ["O", 0.7561, 0.5787, 0.7304], ["O", 0.6994, 0.4656, 0.5899], ["O", 0.9947, 0.457, 0.459], ["Si", 0.777, 0.8051, 0.5813], ["O", 0.296, 0.3147, 0.5454], ["O", 0.703, 0.8028, 0.8338], ["O", 0.9948, 0.0004, 0.4541], ["O", 0.4927, 0.5751, 0.5902], ["O", 0.8505, 0.1924, 0.8449], ["O", 0.9275, 0.3143, 0.973], ["Si", 0.0144, 0.7635, 0.904], ["O", 0.3542, 0.5815, 0.7988], ["O", 0.1366, 0.6191, 0.4282], ["O", 0.4738, 0.677, 0.8952], ["O", 0.082, 0.5266, 0.7068], ["O", 0.8808, 0.0744, 0.775], ["O", 0.2677, 0.9475, 0.6758], ["Ba", 0.2416, 0.6974, 0.6847], ["Si", 0.8539, 0.9961, 0.4685], ["Ba", 0.7086, 0.2702, 0.6315], ["O", 0.4539, 0.7965, 0.9663], ["Ba", 0.0656, 0.0689, 0.7183], ["O", 0.0962, 0.1428, 0.9799], ["Si", 0.1143, 0.5175, 0.6001], ["Ba", 0.0346, 0.1017, 0.8875], ["O", 0.9167, 0.4098, 0.7495]]}, "structure_after_r2scan": {"lattice_angstrom": [[10.99, 0.0, 0.0], [0.0, 10.99, 0.0], [0.0, 0.0, 33.466]], "sites_fractional": [["Si", 0.0497, 0.0504, 0.4114], ["Si", 0.2491, 0.2495, 0.3994], ["Si", 0.022, 0.5159, 0.4156], ["Si", 0.2351, 0.7209, 0.4177], ["Si", 0.5106, 0.0381, 0.4103], ["Si", 0.7335, 0.2193, 0.4182], ["Si", 0.4582, 0.4405, 0.407], ["Si", 0.7603, 0.7525, 0.4132], ["Ge", 0.1143, 0.3816, 0.3676], ["Si", 0.3783, 0.1249, 0.3639], ["Ge", 0.1333, 0.8768, 0.3766], ["Si", 0.3761, 0.6187, 0.3747], ["Ge", 0.625, 0.3566, 0.3682], ["Si", 0.8851, 0.139, 0.3728], ["Ge", 0.6187, 0.874, 0.3751], ["Si", 0.8886, 0.6331, 0.3728], ["Si", 0.997, 0.2517, 0.3268], ["Ge", 0.2496, 0.9946, 0.3276], ["Si", 0.0064, 0.7553, 0.33], ["Ge", 0.2518, 0.5043, 0.3281], ["Si", 0.5, 0.249, 0.3245], ["Ge", 0.7553, 0.0022, 0.3317], ["Si", 0.4975, 0.7471, 0.3309], ["Ge", 0.7515, 0.5046, 0.3307], ["Si", 0.1236, 0.1264, 0.2874], ["Si", 0.3764, 0.3736, 0.2874], ["Si", 0.1236, 0.6264, 0.2874], ["Si", 0.3764, 0.8736, 0.2874], ["Si", 0.6236, 0.1264, 0.2874], ["Si", 0.8764, 0.3736, 0.2874], ["Si", 0.6236, 0.6264, 0.2874], ["Si", 0.8764, 0.8736, 0.2874], ["Si", 0.9986, 0.0014, 0.2472], ["Si", 0.2514, 0.2486, 0.2472], ["Si", 0.9986, 0.5014, 0.2472], ["Si", 0.2514, 0.7486, 0.2472], ["Si", 0.4986, 0.0014, 0.2472], ["Si", 0.7514, 0.2486, 0.2472], ["Si", 0.4986, 0.5014, 0.2472], ["Si", 0.7514, 0.7486, 0.2472], ["Ge", 0.1236, 0.3736, 0.2062], ["Si", 0.3764, 0.1264, 0.2062], ["Ge", 0.1236, 0.8736, 0.2062], ["Si", 0.3764, 0.6264, 0.2062], ["Ge", 0.6236, 0.3736, 0.2062], ["Si", 0.8764, 0.1264, 0.2062], ["Ge", 0.6236, 0.8736, 0.2062], ["Si", 0.8764, 0.6264, 0.2062], ["Si", 0.9986, 0.2486, 0.1642], ["Ge", 0.2514, 0.0014, 0.1642], ["Si", 0.9986, 0.7486, 0.1642], ["Ge", 0.2514, 0.5014, 0.1642], ["Si", 0.4986, 0.2486, 0.1642], ["Ge", 0.7514, 0.0014, 0.1642], ["Si", 0.4986, 0.7486, 0.1642], ["Ge", 0.7514, 0.5014, 0.1642], ["Si", 0.1236, 0.1264, 0.1232], ["Si", 0.3764, 0.3736, 0.1232], ["Si", 0.1236, 0.6264, 0.1232], ["Si", 0.3764, 0.8736, 0.1232], ["Si", 0.6236, 0.1264, 0.1232], ["Si", 0.8764, 0.3736, 0.1232], ["Si", 0.6236, 0.6264, 0.1232], ["Si", 0.8764, 0.8736, 0.1232], ["Si", 0.0052, 0.9946, 0.0828], ["Si", 0.2557, 0.2488, 0.0817], ["Si", 0.9943, 0.5043, 0.082], ["Si", 0.2495, 0.7519, 0.0802], ["Si", 0.49, 0.0042, 0.0824], ["Si", 0.7524, 0.2491, 0.0839], ["Si", 0.5023, 0.4936, 0.0829], ["Si", 0.7514, 0.7506, 0.0838], ["Ge", 0.1189, 0.3687, 0.0429], ["Si", 0.3781, 0.131, 0.0362], ["Ge", 0.1133, 0.8676, 0.0349], ["Si", 0.3762, 0.6132, 0.0425], ["Ge", 0.6227, 0.3621, 0.0408], ["Si", 0.8739, 0.1176, 0.0459], ["Ge", 0.6099, 0.8651, 0.0455], ["Si", 0.8748, 0.6363, 0.0398], ["Si", 0.0035, 0.2288, 0.006], ["Ge", 0.2209, 0.0345, 0.9932], ["Si", 0.0269, 0.6939, 0.9919], ["Ge", 0.2309, 0.5021, 0.9969], ["Si", 0.5342, 0.2201, 0.9954], ["Ge", 0.733, 0.9991, 0.0072], ["Si", 0.5112, 0.7211, 0.0039], ["Ge", 0.721, 0.5226, 0.0027], ["O", 0.8553, 0.7441, 0.9071], ["O", 0.6347, 0.1119, 0.9818], ["Ba", 0.2916, 0.7701, 0.8451], ["O", 0.2074, 0.47, 0.9418], ["Ba", 0.5973, 0.7217, 0.5031], ["Ba", 0.4005, 0.3947, 0.8974], ["O", 0.6295, 0.8624, 0.7605], ["O", 0.8001, 0.8995, 0.9705], ["O", 0.6324, 0.7497, 0.6929], ["O", 0.4721, 0.2181, 0.5954], ["Si", 0.4637, 0.0025, 0.5008], ["Si", 0.602, 0.8903, 0.8086], ["O", 0.6073, 0.978, 0.5108], ["Si", 0.9134, 0.4409, 0.952], ["Si", 0.1135, 0.4824, 0.9029], ["O", 0.6773, 0.2423, 0.7866], ["Si", 0.3374, 0.9798, 0.7087], ["Si", 0.3372, 0.0355, 0.8979], ["O", 0.503, 0.6536, 0.7509], ["Ba", 0.2922, 0.2946, 0.6771], ["O", 0.7385, 0.4767, 0.8005], ["Si", 0.7189, 0.031, 0.5397], ["Si", 0.6789, 0.4855, 0.4551], ["O", 0.4582, 0.8979, 0.8139], ["Si", 0.9476, 0.7158, 0.644], ["Si", 0.7762, 0.8668, 0.9236], ["O", 0.7864, 0.7504, 0.536], ["O", 0.8415, 0.9936, 0.5147], ["O", 0.4216, 0.1236, 0.5229], ["Ba", 0.1101, 0.9431, 0.6002], ["Ba", 0.2074, 0.463, 0.4965], ["O", 0.9791, 0.4156, 0.9091], ["O", 0.9082, 0.262, 0.5982], ["O", 0.8353, 0.6434, 0.6638], ["O", 0.5949, 0.3685, 0.8509], ["O", 0.7922, 0.1182, 0.4529], ["O", 0.2805, 0.0819, 0.5858], ["Si", 0.6309, 0.3733, 0.8043], ["Ba", 0.6837, 0.5966, 0.8744], ["O", 0.5004, 0.2924, 0.9559], ["O", 0.2534, 0.5458, 0.6017], ["O", 0.8132, 0.9808, 0.8975], ["Ba", 0.4562, 0.9649, 0.6238], ["O", 0.6632, 0.7123, 0.6013], ["Si", 0.6216, 0.5693, 0.6062], ["O", 0.0732, 0.1525, 0.6472], ["O", 0.3475, 0.7627, 0.6093], ["O", 0.2617, 0.0127, 0.7488], ["O", 0.077, 0.6245, 0.8921], ["O", 0.4243, 0.1481, 0.8861], ["O", 0.9846, 0.5554, 0.9701], ["O", 0.514, 0.4198, 0.7779], ["O", 0.0368, 0.7815, 0.9516], ["O", 0.5965, 0.1535, 0.4219], ["O", 0.7411, 0.3513, 0.4462], ["Si", 0.2794, 0.7886, 0.5121], ["Si", 0.49, 0.7943, 0.92], ["Ba", 0.5443, 0.3462, 0.5303], ["O", 0.0628, 0.4887, 0.5544], ["Si", 0.4218, 0.5323, 0.7631], ["O", 0.9274, 0.3281, 0.6735], ["Si", 0.0052, 0.3848, 0.7119], ["O", 0.1008, 0.2824, 0.7281], ["Ba", 0.3959, 0.1135, 0.8033], ["O", 0.1665, 0.6494, 1.0], ["O", 0.7692, 0.4738, 0.9511], ["O", 0.422, 0.0909, 0.6927], ["O", 0.7048, 0.1709, 0.5502], ["O", 0.3994, 0.8793, 0.5177], ["O", 0.3451, 0.4837, 0.7254], ["Ba", 0.8888, 0.8455, 0.8098], ["O", 0.4451, 0.9984, 0.4528], ["O", 0.8888, 0.8012, 0.6082], ["Si", 0.3534, 0.6416, 0.584], ["O", 0.2842, 0.7498, 0.4639], ["O", 0.0385, 0.6169, 0.6226], ["O", 0.161, 0.8332, 0.5322], ["O", 0.0237, 0.8038, 0.6719], ["O", 0.3435, 0.3484, 0.4243], ["Ba", 0.129, 0.4679, 0.7883], ["O", 0.4203, 0.9094, 0.9001], ["Si", 0.7072, 0.6238, 0.6856], ["O", 0.6584, 0.0293, 0.8166], ["Si", 0.7703, 0.1304, 0.8032], ["O", 0.6094, 0.6272, 0.9837], ["O", 0.9167, 0.6248, 0.7823], ["O", 0.1806, 0.4215, 0.8658], ["Si", 0.004, 0.2735, 0.6336], ["O", 0.1074, 0.3811, 0.625], ["O", 0.2418, 0.0211, 0.8613], ["Ba", 0.8782, 0.3723, 0.5279], ["O", 0.2624, 0.0402, 0.9404], ["O", 0.6973, 0.5053, 0.5017], ["O", 0.714, 0.9409, 0.5799], ["O", 0.6227, 0.5414, 0.655], ["O", 0.6364, 0.8197, 0.9188], ["O", 0.1584, 0.1512, 0.424], ["Si", 0.5452, 0.7809, 0.7314], ["O", 0.046, 0.8468, 0.8719], ["Ba", 0.6593, 0.165, 0.8976], ["Si", 0.3569, 0.1872, 0.5654], ["O", 0.427, 0.8544, 0.7151], ["O", 0.336, 0.6603, 0.5346], ["O", 0.7046, 0.6236, 0.4355], ["O", 0.7971, 0.8589, 0.4478], ["Si", 0.8282, 0.5237, 0.764], ["O", 0.5273, 0.4731, 0.4507], ["O", 0.7347, 0.5583, 0.7275], ["O", 0.6921, 0.4595, 0.5854], ["O", 0.9944, 0.4515, 0.4575], ["Si", 0.7695, 0.7975, 0.5795], ["O", 0.3061, 0.3106, 0.5455], ["O", 0.6786, 0.7903, 0.8326], ["O", 0.9952, 0.9962, 0.4535], ["O", 0.4836, 0.567, 0.5866], ["O", 0.8379, 0.1745, 0.8431], ["O", 0.9228, 0.3099, 0.9744], ["Si", 0.0075, 0.7509, 0.9052], ["O", 0.3336, 0.5739, 0.7994], ["O", 0.1341, 0.6137, 0.4263], ["O", 0.4606, 0.6723, 0.8955], ["O", 0.0763, 0.51, 0.7057], ["O", 0.858, 0.0615, 0.772], ["O", 0.2493, 0.934, 0.673], ["Ba", 0.2302, 0.6825, 0.6826], ["Si", 0.8528, 0.9896, 0.4662], ["Ba", 0.6973, 0.2641, 0.6272], ["O", 0.4462, 0.7916, 0.9666], ["Ba", 0.0403, 0.0488, 0.7156], ["O", 0.0925, 0.1388, 0.9804], ["Si", 0.1085, 0.5072, 0.5987], ["Ba", 0.0247, 0.0884, 0.8912], ["O", 0.9051, 0.4048, 0.7487]]}, "definitions": "The barrier for holes is the channel's valence edge less the insulator's, and that for electrons is the insulator's conduction edge less the channel's. By our own rule, the glass's valence edge passes over one filled level for every 20 anions, which in oxides usually puts it 0.2 to 0.7 eV under the highest, and with nitrogen can put it further. Its conduction edge passes over up to as many empty levels that are spread over fewer than ten atoms.", "run_times": ["r²SCAN and HSE06 on the channel's crystal in our DFT code (8 atoms): 120 s on 16 vCPUs (Intel Xeon).", "melt, quench and vibrations of the glass with PET-MAD, 6 runs (104 atoms): 977 to 2,021 s each on 4 vCPUs (AMD EPYC, Intel Xeon).", "r²SCAN relaxation of the glass in our DFT code, 6 runs (104 atoms): 149 to 1,485 s each on 16 vCPUs (AMD EPYC, Intel Xeon).", "levels of the glass in our DFT code, once with HSE06 and twice with dielectric-dependent PBE0, 6 runs (104 atoms): 160 to 282 s each on 16 vCPUs (AMD EPYC).", "melt and quench of the insulator on the channel with PET-MAD, 10 runs (221 atoms): 828 to 1,440 s each on 16 vCPUs (AMD EPYC).", "r²SCAN relaxation of the stack in our DFT code, 10 runs (221 atoms): 149 to 398 s each on 16 vCPUs (AMD EPYC, Intel Xeon)."]}